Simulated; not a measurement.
{"defect": "a dangling bond on Ga, backed by three N", "passivant": "Zn in place of the Ga", "place": "0.6 Å into the Al₀.₂₅Ga₀.₇₅N from interface 1, the metal face, (0001), of Al₀.₂₅Ga₀.₇₅N under SiO₂", "stack": "SiO₂ on the polar faces of Al₀.₂₅Ga₀.₇₅N", "series": ["one dangling bond's passivants (at H156, a dangling bond on Ga, backed by three N) in a stack of SiO₂ on the polar faces of Al₀.₂₅Ga₀.₇₅N, by the passivant"], "model": "The clean cell has 266 atoms and is 11.5 × 11.5 Å in the plane. It repeats 12 Å of Al₀.₂₅Ga₀.₇₅N and 13 Å of amorphous SiO₂, with no vacuum. In the plane the Al₀.₂₅Ga₀.₇₅N has r²SCAN's lattice constant of GaN (a = 3.184 Å). About a quarter of each plane's cations are Al, at random, but its band edges are an ordered alloy's. The film is one small, fully bonded network of about 2.3 g/cm³, which stands in for the glass. Interface 1 has nine Ga–O and three Al–O bonds to the film. Interface 2 has seven N–Si and four N–Ga bonds to the film, with four Ga atoms in the film beside it. Both faces' bonding was chosen by counting electrons, to fill every bond and to offset the crystal's polarisation. The cell has one threefold Al atom and three threefold O atoms. The cell began with the bonds of a model of SiO₂ on the polar faces of GaN. That is one of 48 networks that were annealed by switching bonds under a model of springs, with six H atoms on chosen sorts of site. The learned potential PET-MAD relaxed the lowest, and r²SCAN chose among eight for a low energy, a clean gap, a small field in the channel and a usual density. The cell was aged until 47 anneals and pushes with PET-MAD proposed nothing that r²SCAN put 0.01 eV lower. r²SCAN then relaxed its atoms and its period. A real interface has many local structures, and this is only one.", "method": "Plane-wave PAW DFT in our DFT code, with waves that fade out about a cutoff of 510 eV and end at 561, the one k-point (¼, ¼, ¼) and 0.01 eV of Gaussian smearing. The meta-GGA r²SCAN and the screened hybrid HSE06 each relaxed all the atoms, at a fixed lattice. The learned potential PET-MAD, which knows no charge, relaxed 12 starts of the bare defect and 17 with the passivant, and proposed their forms. Rough neutral single points, and then the relaxed states' orbitals, suggested which charges could be stable with the Fermi level between about -1.0 and 5.3 eV on HSE06's scale below. No charge past ±4 was tried, nor past ±2 in a cell that differs from the clean one only by an O atom or an added H. r²SCAN relaxed the likeliest forms, and any that were built by rule, with the charge +1, 0 or −1 when bare and +2, +1 or 0 with the passivant. HSE06 relaxed the lowest of them, and further starts. Each charge's lowest state was then solved again with a free spin and a search for lower electronic states. A charge counts only if it stays at the defect, and its periodic images are removed by this study's own solution of Komsa and Pasquarello's model for layered dielectrics. The single points are only of the charges that HSE06 holds. So small a cell can't show a shallow level. A layer's band edges are calculated apart, in the same functional on a k-mesh, and lined up by the potential at its inner atoms. They are the bulk material's, and lack a thin layer's confinement, though a monolayer's are those of the lone sheet. A crystal's have r²SCAN's shift from spin–orbit coupling, which nothing else has, and a glass's lie in the tails of its bands. No energy has vibrations or temperature.", "known_errors": "Against 10 measured activation energies of H₂'s reaction with dangling bonds and of the H's loss, with zero-point terms, HSE06 was 0.35 eV off on average (16% of their size). That missed our marks, but beat predicting no change between like cases. The others' mean misses were: HISS 0.36 eV (17%), r²SCAN 0.39 eV (18%). At the Si and Ge of a channel, its barriers counted from H₂ in the gas were on average 0.33 eV too low (21%), and its energies to free an H atom 0.48 eV too high (18%). Some of the measured barriers count from H₂ dissolved in the oxide, which could move that first error by 0.1 eV (6%) either way. Those are all in Si, SiGe, SiC or SiO₂, and no other material's, passivant's or step's energy was checked. r²SCAN's anharmonic X–H stretches were on average 2.6% from 12 measured ones, some of them on free surfaces. That failed our check, as it did no better between like cases than predicting no change. Against 10 measured levels of dangling bonds at Si and SiC under SiO₂, HSE06 was 0.58 eV off on average (28% of the gap). That failed our check, as it did no better between like cases than predicting no change. On Si its +1/0 levels were on average 0.31 eV too low (28%), and its 0/−1 levels 0.13 eV too high (12%). On SiC those of a C adatom over a second-layer C, which may not be the measured centre, were 2.01 eV too high (62%). On the hollow site, which was tried afterwards, its +1/0 level was 0.43 eV too low (13%), and its 0/−1 level 0.92 eV too high (28%). Against 46 measured levels of main-group defects in bulk crystals, placed in the middle of such stacks' channels, HSE06 gave a value for 43, and was 0.13 eV off on average (7% of the gap). That missed our marks, but beat predicting no change between like cases. Against 24 measured levels of transition metals placed likewise, HSE06 was 0.18 eV off on average (13% of the gap). That passed our check. Against 9 measured levels in insulators, which are less surely assigned, HSE06 gave a value for 7, and was 0.54 eV off on average (8% of the insulator's calculated gap), mostly too low. That missed our marks, but beat predicting no change between like cases. Against 36 measured valence offsets at insulators, HSE06 was 0.73 eV off on average (36% of their size), mostly too low. That missed our marks, but beat predicting no change between like cases. HSE06's isotropic hyperfine couplings were a median of 22% from 9 measured ones. That missed our marks, but beat predicting no change between like cases. This stack's HSE06 barrier for holes from Al₀.₂₅Ga₀.₇₅N into amorphous SiO₂, at its (0001) face, is 2.27 eV (70%) under one laboratory's measurement. A 4×4 k-mesh moved r²SCAN's formation energies of seven defects by up to 0.03 eV (about 1%) in a stack on Si that is 12 Å wide, and a Si vacancy's by 0.18 eV (about 5%) in one of 11 Å. The search for forms had one round unless the method says two, and it can miss a lower one, above all in a glass. After one round, a harder search put some charge over 0.1 eV lower in r²SCAN in 18 of 70 random defects, by 0.55 eV on average (19% of those formation energies) and up to 1.3. After two, a third round did so in 8 of 50 others, by 0.47 eV on average (23% of those formation energies) and up to 1.0. A state with fewer than two unpaired electrons had our DFT code's light search for lower electronic states, and its standard one lowered none of 180 such states. In 139 defects, VASP's r²SCAN levels on the same structures differed by 0.02 eV on average (0.8% of the first layer's HSE06 gap). In 73 cases drawn at random, a wider search from another seed found a passivated form over 0.1 eV lower in r²SCAN for 21, by up to 3.44 eV (74% of its binding energy). In 69 cases, VASP's r²SCAN binding energy on the same structures differed by 0.03 eV on average (0.5%).", "notes": ["Bare: At a level outside the gap of Al₀.₂₅Ga₀.₇₅N, one of the two charges would in time give its carrier to those bands. It stays at the defect here, since this thin cell's gap is wider or its own atoms hold it.", "With the passivant: Other charges were tried only in r²SCAN, which gave none that HSE06 took up. This cell can't show a shallow level."], "conventions": "Edges, levels and orbitals count from each functional's own valence edge of Al₀.₂₅Ga₀.₇₅N, where that layer comes nearest to the bare defect. A built-in field makes that edge vary with depth, which moves any energy that changes the charge. A binding energy is what it takes to remove the passivant, and a reaction energy is negative where passivation gives energy off. A solid element has its r²SCAN structure, a dense k-mesh, and no spin unless it's Cr, Mn, Fe, Co or Ni. A hybrid's energy for a metal is a doubtful zero, as the program often warned there of an unstable state, and its search lowered Co and Ni by 0.1 to 0.3 eV an atom. An energy at an edge or at mid-gap has the Fermi level there in Al₀.₂₅Ga₀.₇₅N, and each defect in its lowest held charge. Atoms keep their numbers in the clean stack, added ones follow those, and z runs across the layers. Each near atom is at its periodic image nearest the defect, so a bond may cross the cell's edge. An IAO charge is an atom's charge in our DFT code's intrinsic atomic orbitals.", "band_edges_eV": {"HSE06": {"Al₀.₂₅Ga₀.₇₅N": {"valence": 0.0, "conduction": 3.72}, "amorphous SiO₂": {"valence": -0.98, "conduction": 6.49}}, "HISS": {"Al₀.₂₅Ga₀.₇₅N": {"valence": 0.0, "conduction": 4.6}, "amorphous SiO₂": {"valence": -1.25, "conduction": 7.29}}, "TASK": {"Al₀.₂₅Ga₀.₇₅N": {"valence": 0.0, "conduction": 3.68}, "amorphous SiO₂": {"valence": -0.89, "conduction": 7.61}}, "r²SCAN": {"Al₀.₂₅Ga₀.₇₅N": {"valence": 0.0, "conduction": 2.9}, "amorphous SiO₂": {"valence": -0.73, "conduction": 5.63}}, "G₀W₀ from HSE06, in the bulk crystal, on HSE06's scale, with no like correction to the defect's levels": {"known_error": "G₀W₀'s edges aren't shown to be better than the hybrids'. It has no vertex terms or vibrations, its gap of Si is 1.41 eV, or 26% over the 1.12 measured at room temperature, and a start from r²SCAN made seven crystals' gaps 6 to 15% narrower.", "Al₀.₂₅Ga₀.₇₅N": {"valence": -0.83, "conduction": 3.65}}}, "reaction_energy_at_mid-gap_eV": {"exchanging atoms with hcp Zn and α-Ga": {"HSE06": 0.5, "HISS": 0.48, "r²SCAN": 0.35}}, "effect on the gap of Al₀.₂₅Ga₀.₇₅N": {"bare, it has a deep level in the gap; with the passivant, it is neutral across the gap": ["HSE06", "HISS", "r²SCAN"]}, "lowest_held_charges_as_the_Fermi_level_rises_through_that_gap": {"bare": {"HSE06": ["+1", "0"], "HISS": ["+1", "0", "−1"], "TASK": ["+1", "0", "−1"], "r²SCAN": ["+1", "0"]}, "passivated": {"HSE06": ["0"], "HISS": ["0"], "r²SCAN": ["0"]}}, "charge_transition_levels_eV": {"bare": {"+1/0": {"HSE06": 3.08, "HISS": 3.58, "TASK": 2.51, "r²SCAN": 2.38}, "0/−1": {"HSE06": 3.74, "HISS": 4.25, "TASK": 3.61, "r²SCAN": 3.13}}, "passivated": "No deep level was found."}, "agreement_of_the_functionals": {"all_give_the_reaction_with_the_elements_one_sign": true, "all_give_one_effect_on_the_gap": true}, "bare_at_mid-gap_in_HSE06": [{"charge": "+1", "net_spin_moment_mu_B": 0, "atoms": [{"atom": "Ga138", "bonds_angstrom": {"N124": 1.867, "N122": 1.872, "N125": 1.883}, "bond_angles_degrees": [115.2, 116.6, 122.3], "iao_charge": 0.97, "iao_charge_in_the_clean_stack": 0.67}], "largest_move_of_a_host_atom_angstrom": {"within 5 Å": 0.44, "beyond": 0.12}, "localised_orbitals": [{"eV": 4.34, "spin": "both", "filling": 0.0, "share_on_the_near_atoms": 0.5, "largest_shares": {"Ga138": 0.22, "N124": 0.05, "N122": 0.05, "N125": 0.04}}], "included_correction_for_periodic_images_eV": 0.12}], "passivated_in_HSE06": [{"charge": "0", "net_spin_moment_mu_B": 0, "atoms": [{"atom": "Zn267", "bonds_angstrom": {"N122": 1.949, "N124": 1.956, "N125": 1.964}, "bond_angles_degrees": [112.5, 114.0, 120.9], "iao_charge": 1.47}], "new_bonds_angstrom": {"N122–Zn267": 1.95, "N124–Zn267": 1.96, "N125–Zn267": 1.96}, "largest_move_of_a_host_atom_angstrom": {"within 5 Å": 0.13, "beyond": 0.09}, "included_correction_for_periodic_images_eV": 0.0, "near_atoms_angstrom": {"Zn267": [0.0, 0.0, 0.0], "N122": [-1.81, -0.64, -0.33], "N124": [1.4, -1.24, -0.58], "N125": [0.48, 1.88, -0.32], "N93": [0.06, 0.0, -2.92], "Ga107": [-1.74, -0.54, -2.29], "Ga110": [0.54, 1.79, -2.31], "Al109": [1.38, -1.25, -2.41], "Ga137": [1.05, -2.94, 0.13], "Ga148": [-3.04, 0.75, 0.19], "Al141": [-0.87, 3.05, -0.16], "Ga140": [3.09, -0.84, 0.23], "Ga143": [2.24, 2.31, 0.45], "Al136": [-2.21, -2.4, 0.22], "O151": [2.33, -1.92, 1.68], "N121": [-0.76, -3.53, -0.35], "O152": [-2.86, 1.22, 1.93]}}], "charges_tried_and_not_held_with_the_passivant": {"r²SCAN": {"+2": "a hole lay in the stack's own filled states, wholly or in part", "+1": "a hole lay in the stack's own filled states, wholly or in part"}}, "run_times": ["r²SCAN relaxation in our DFT code, 6 runs (265 to 266 atoms): 43 to 801 s each on 16 vCPUs (AMD EPYC, Intel Xeon).", "search of the defect's forms with the learned potential PET-MAD, 2 runs (265 atoms): 134 to 145 s each on 16 vCPUs (AMD EPYC, Intel Xeon).", "r²SCAN single point with a search for lower states in our DFT code, 4 runs (265 to 266 atoms): 146 to 211 s each on 16 vCPUs (AMD EPYC, Intel Xeon).", "r²SCAN rough single points on the proposed forms in our DFT code, 3 runs (265 atoms): 115 to 158 s each on 16 vCPUs (AMD EPYC, AMD EPYC 9755).", "HSE06 relaxation in our DFT code, 2 runs (265 to 266 atoms): 18 to 25 s each on one H100.", "HSE06 single point with a search for lower states in our DFT code (266 atoms): 35 s on one H200.", "HSE06 relaxation in our DFT code, 3 runs (265 atoms): 21 to 32 s each on one H200.", "HSE06 single point with a search for lower states in our DFT code, 3 runs (265 atoms): 672 to 904 s each on 32 vCPUs (AMD EPYC, Intel Xeon).", "HISS single point with a search for lower states in our DFT code, 3 runs (265 atoms): 49 to 75 s each on one H200.", "HISS single point with a search for lower states in our DFT code, 2 runs (265 to 266 atoms): 56 to 73 s each on one H100.", "TASK single point with a search for lower states in our DFT code, 4 runs (265 to 266 atoms): 122 to 283 s each on 16 vCPUs (AMD EPYC, Intel Xeon).", "r²SCAN relaxation in our DFT code, 8 runs (265 atoms): 13 to 26 s each on one H100.", "r²SCAN single point with a search for lower states in our DFT code (265 atoms): 15 s on one H100.", "HSE06 single point with a search for lower states in our DFT code (265 atoms): 41 s on one H100."]}